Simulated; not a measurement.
{"formula": "Sr2AcTaO6", "space_group": "P2_1/c", "property": "orbital make-up of the electronic states", "method": {"name": "r²SCAN, with Löwdin's projections of the states", "program": "our DFT code", "known_error": "In our tests on 61 crystals, our DFT code and VASP agreed within 0.05 eV on a centre and 1 point on a share nine times in ten, but another choice of orbitals often changes a share by 10 to 60% of itself, and typically moves a centre by 0.1 eV, or by 0.3 for an early metal's d and 0.7 for a metal's p."}, "notes": ["Our DFT code projects the states on free atoms' orbitals, made orthogonal by Löwdin's method, and our own script averages over energy, so counts and shares are approximate.", "A shell's centre is the mean energy of the middle 80% of its filled states, over all its element's atoms, and its marks are the means around their 10% and 90% points. Its count includes its share of the bonds, so a formally empty shell has one too.", "What a shell has below the lowest energy that is counted, as in the 2s bands of N, O and F, is left out, so its count can be short.", "Energies are from the valence-band top, and states are counted down to −12 eV. A shell may have gaps between its marks, so its centre is a mean and needn't be a level. Weight in a distant band can pull a mark far out, and the centre too.", "The shares of the highest filled and the lowest empty state are means over any states that are degenerate with them. Those within 0.3 eV can differ, since a flatter band nearby can outweigh that state.", "The rest of the states lies in shells that aren't named, such as most elements' outer s, or in no orbital, as between the atoms. Most metals' empty p shells aren't projected on, so their neighbours' counts and shares take in part of that weight.", "The empty d shell of Sr is projected on for the shares, and not for the counts.", "The d shells of Sr and Ac are wide enough to take in part of the neighbours' states, so their weight in the filled states can be too high.", "The f shell of Ac is empty in the free atom, so its count is mixed in from other states, and its weight in the filled states depends much on the projection.", "These states are calculated without spin–orbit coupling, which would split Ta 5d.", "The remaining notes are on the crystal's structure and ground state.", "In a wide-gap oxide of Ti, V, Nb, Ta, Mo or W, the gap in r²SCAN is typically 0 to 15% below the measured edge of absorption, by our tests."], "structure": {"cell": {"a": 5.92, "b": 6.17, "c": 10.355, "beta": 124.62}, "sites": [["Sr", "4e", 0.2586, 0.0483, 0.7445], ["Ac", "2a", 0, 0, 0], ["Ta", "2d", 0.5, 0, 0.5], ["O", "4e", 0.1714, 0.0534, 0.2803], ["O", "4e", 0.2733, 0.6748, 0.0484], ["O", "4e", 0.4008, 0.2316, 0.0692]], "relaxed_in": "r²SCAN", "starting_structure": "a calculated one from the Alexandria database"}, "values": {"filled_shells": {"Ac 6d": {"electrons_per_atom": 1.2, "centre_eV": -2.24, "lower_mark_eV": -3.6, "upper_mark_eV": -0.8}, "Ac 5f": {"electrons_per_atom": 0.5, "centre_eV": -1.6, "lower_mark_eV": -3.4, "upper_mark_eV": -0.4}, "Ta 5d": {"electrons_per_atom": 2.4, "centre_eV": -3.13, "lower_mark_eV": -3.6, "upper_mark_eV": -2.4}, "O 2p": {"electrons_per_atom": 5.0, "centre_eV": -1.65, "lower_mark_eV": -3.4, "upper_mark_eV": -0.4}}, "shares_within_0.3_eV_of_the_valence_band_top_percent": {"O 2p": 91, "Sr 4d": 2, "Ac 5f": 1, "the rest": 5}, "shares_within_0.3_eV_of_the_conduction_band_bottom_percent": {"Ta 5d": 58, "Ac 6d": 23, "Sr 4d": 8, "O 2p": 7, "Ac 5f": 1, "the rest": 3}, "shares_of_the_highest_filled_state_percent": {"O 2p": 92, "Ac 5f": 2, "Sr 4d": 2, "the rest": 3}, "shares_of_the_lowest_empty_state_percent": {"Ta 5d": 58, "Ac 6d": 28, "Sr 4d": 7, "O 2p": 4, "the rest": 3}}, "ground_state": {"method": "r²SCAN", "program": "our DFT code", "energy_above_hull_meV_per_atom": 31, "magnetic_order": "none"}, "run_times": {"this_property": ["Our DFT code, r²SCAN single point with density of states, 2 runs (20 atoms, 60 k-points, 630-point k-mesh for the density of states): 36 s to 2.0 min each on 16 vCPUs.", "Of these, the runs added for the analysis of the shells (methods run: r²SCAN) used 33 vCPU-minutes.", "Of these, the runs added for the analysis of the band edges (methods run: r²SCAN) used 9.6 vCPU-minutes.", "A calculation may also rest on runs that weren't added for it."]}}